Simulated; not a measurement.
{"formula": "Ga3AlO6", "space_group": "R-3", "property": "vacancy", "of": {"defect": "O vacancy", "site": ["O", "18f", 0.001, 0.2994, 0.3759], "charge": 0}, "method": {"name": "r²SCAN supercell, relaxed in a fixed cell", "program": "dft", "known_error": "In 25 pure metals the vacancy's energy was 0.3 eV from the measured one on average and up to 1.1 eV off, and O's in twelve oxides 0.8 eV and up to 1.9; no alloy or metallic compound was checked, and of magnetic compounds only two oxides, whose O vacancies were 0.3 and 0.9 eV too high."}, "notes": ["It is in a supercell of 140 atoms that repeats every 11.7 Å.", "In the compound the chemical potential of O is at most its element's, and wherever it is lower, the vacancy costs less by as much.", "Only the neutral defect was calculated, though in a crystal with a gap a charged one may cost less.", "An element's sites are numbered in the order in which the structure lists them.", "The remaining notes are on the crystal's structure and ground state.", "The gap in r²SCAN is typically 20 to 30% too narrow, by our tests."], "structure": {"cell": {"a": 4.929, "c": 26.675}, "sites": [["Ga", "6c", 0, 0, 0.0737], ["Ga", "6c", 0, 0, 0.1784], ["Ga", "6c", 0, 0, 0.3213], ["Al", "6c", 0, 0, 0.4258], ["O", "18f", 0.001, 0.2994, 0.3759], ["O", "18f", 0.0109, 0.6955, 0.1246]], "relaxed_in": "r²SCAN", "starting_structure": "an ordered model of a disordered alloy, made by putting other elements into a structure from the Materials Project or the Crystallography Open Database and relaxing it with the learned potential PET-OMat"}, "values": {"formation_energy_with_its_atom_put_in_its_element_eV": 5.36, "the_same_with_no_atom_moved_eV": 5.96, "element_as": "O₂ molecules", "change_of_net_moment_muB": 0.0}, "ground_state": {"method": "r²SCAN", "program": "dft", "energy_above_hull_meV_per_atom": 21, "magnetic_order": "none"}, "notes_on_the_results": {"notes": ["Of the sites that DFT relaxed, the cheapest is O1.", "Relaxing moves the nearest atoms: 3 Ga by between 0.36 Å inwards and 0.09 Å outwards; 1 Al by 0.15 Å outwards. The only distance that shortens by 0.4 Å or more, to under 3.6 Å, is Ga–Ga, from 3.29 to 2.70 Å.", "The crystal's gap in r²SCAN is 4.21 eV, and the vacancy leaves 2.0 electrons in it, about 1.4 eV above the valence band.", "A learned potential (PET-OMat) gave DFT its first guesses, and found no other low minimum by pushing the atoms around this vacancy. From the undistorted crystal, DFT reached the same energy. Also relaxed: O2, 0.33 eV higher (its largest move is Ga's 0.54 Å, its shortest new contact is Ga–O at 3.05 Å and its highest filled level lies about 1.6 eV above the valence band)."]}, "run_times": {"this_property": ["The learned potential PET-OMat, relaxations of a supercell with a vacancy (139 atoms, 2 defect positions): 2.0 min on 16 vCPUs (Intel Xeon).", "r²SCAN relaxation in a fixed cell, 6 runs (9 k-points): from 83 s (139 atoms, 6 steps) to 2.5 min (139 atoms, 9 steps) on 16 vCPUs, summing to 11 min.", "r²SCAN single point, 13 runs (139 atoms): from 52 s (9 k-points) to 3.3 min (9 k-points, spin-polarised) on 16 vCPUs (AMD EPYC), summing to 23 min.", "r²SCAN single point, 2 runs (20 atoms): 6 s (63 k-points) and 8 s (112 k-points) on 4 vCPUs (AMD EPYC).", "Together these used 9.7 vCPU-hours.", "Its runs, timed or not, include those on the perfect crystal, but not any shared ones behind its element's energy."]}}